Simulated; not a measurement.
{"material": "amorphous Zr₀.₈Hf₀.₂O₂ on GaN", "family": "amorphous insulators on GaN and silicon carbide", "design": {"channel": "GaN", "host": "Zr", "guest": "Hf", "share": 0.2, "nitrogen": 0}, "what": "one cell of amorphous Zr₀.₈Hf₀.₂O₂", "formula": "Hf7Zr28O70", "method": "Quenched from the melt with the learned potential PET-MAD, which also gave the vibrations, and relaxed with its cell in r²SCAN (our DFT code). The gap with vibrations is from one snapshot, so its difference from the gap at rest is noisy. A gap is at Γ. It passes over one filled level for every 20 anions, and up to as many empty ones that are spread over fewer than ten atoms. The optical permittivity is from r²SCAN in VASP.", "check_against_measurements": {"summary": "Barriers for holes were compared with 18 photoemission values from three groups, mostly of simple oxides on GaN. A change of insulator within one group's values was 0.63 eV off, against 1.03 eV for predicting no change, but among the metal oxides alone it was hardly better than predicting no change. Barriers for electrons failed the same check (1.6 eV off, no better than no change), and oxynitrides, the interface's own dipole and the other properties are unchecked.", "properties": {"barrier for holes": {"bar": "missed, with an error in a change of 0.63 eV, where 0.5 was allowed and predicting no change gives 1.03", "least_change_taken_as_resolved": "0.65 eV"}}, "failed": {"barrier for electrons": "an error in a change of 1.63 eV, against a bar of 0.50 and 1.60 for predicting no change"}}, "caveats": ["The hybrid's gaps of these glasses can miss those of real films by about 2 eV either way. Silica's is 9.9 eV against a measured 8.9 (Afanas'ev and Stesmans, 2000), and MgO's barriers on GaN are 2.3 eV for holes and 0.1 for electrons, against a measured 1.2 and 2.8 (Supardan and colleagues, 2019)."], "caution": "Some of these results are doubtful; see the notes after them.", "quench_ps": 14.1, "partly_crystallised": false, "density_g_cm3": 6.132, "optical_permittivity_zz": 4.495, "gap_ev": {"r2scan": 4.113, "hse06": 5.192, "dielectric_dependent_pbe0": 5.697, "dielectric_dependent_pbe0_with_vibrations": 5.321}, "cations": {"Hf": {"anions_around": 6.429, "median_bond_angstrom": 2.117}, "Zr": {"anions_around": 6.786, "median_bond_angstrom": 2.146}}, "largest_force_left_ev_angstrom": 0.096, "structure_from_learned_potential": {"lattice_angstrom": [[11.088, 0.0, 0.0], [0.0, 11.088, 0.0], [0.0, 0.0, 11.088]], "sites_fractional": [["O", 0.2147, 0.7391, 0.1677], ["O", 0.6947, 0.5481, 0.0502], ["O", 0.7958, 0.3985, 0.2431], ["O", 0.7025, 0.2014, 0.2774], ["O", 0.3037, 0.2664, 0.0997], ["O", 0.57, 0.9006, 0.4607], ["O", 0.4911, 0.4741, 0.9319], ["Zr", 0.6291, 0.9812, 0.6278], ["Zr", 0.9695, 0.4672, 0.2034], ["O", 0.0557, 0.6937, 0.435], ["Zr", 0.7186, 0.7935, 0.4014], ["O", 0.9438, 0.2035, 0.4337], ["O", 0.7241, 0.1163, 0.4898], ["Zr", 0.1105, 0.3208, 0.4088], ["Zr", 0.3002, 0.5761, 0.2603], ["O", 0.6391, 0.1372, 0.7421], ["Zr", 0.6688, 0.423, 0.9093], ["O", 0.428, 0.7999, 0.1145], ["O", 0.8946, 0.0721, 0.2349], ["O", 0.952, 0.4411, 0.4009], ["Zr", 0.8149, 0.2192, 0.1275], ["Zr", 0.327, 0.8839, 0.237], ["Zr", 0.7983, 0.2197, 0.7043], ["O", 0.7471, 0.0679, 0.0463], ["O", 0.9206, 0.3625, 0.0556], ["O", 0.4714, 0.0892, 0.6008], ["Zr", 0.1909, 0.3475, 0.6985], ["O", 0.4611, 0.5418, 0.5828], ["O", 0.1847, 0.799, 0.9279], ["O", 0.8097, 0.291, 0.8645], ["Hf", 0.3212, 0.1258, 0.4902], ["O", 0.5274, 0.8404, 0.6836], ["O", 0.6252, 0.605, 0.7654], ["O", 0.3654, 0.2989, 0.5739], ["Zr", 0.8877, 0.028, 0.4267], ["O", 0.0171, 0.9588, 0.5474], ["Hf", 0.4659, 0.231, 0.7262], ["O", 0.9299, 0.7587, 0.8535], ["O", 0.6852, 0.933, 0.2754], ["Hf", 0.4474, 0.3972, 0.4381], ["O", 0.0438, 0.1195, 0.0357], ["O", 0.21, 0.1674, 0.3404], ["O", 0.0168, 0.2654, 0.7393], ["Zr", 0.9997, 0.5672, 0.5531], ["Zr", 0.8141, 0.9254, 0.1475], ["Zr", 0.0485, 0.7466, 0.2555], ["Hf", 0.0986, 0.0924, 0.6826], ["O", 0.2941, 0.741, 0.6021], ["O", 0.2513, 0.1735, 0.7505], ["O", 0.657, 0.2895, 0.046], ["Zr", 0.1603, 0.8327, 0.5215], ["O", 0.3563, 0.3904, 0.7725], ["Zr", 0.6748, 0.5238, 0.6058], ["Zr", 0.1736, 0.1706, 0.1606], ["O", 0.9844, 0.8589, 0.0967], ["O", 0.0558, 0.9661, 0.8093], ["O", 0.2346, 0.9934, 0.583], ["O", 0.9101, 0.6395, 0.1668], ["O", 0.2292, 0.9916, 0.1131], ["O", 0.8302, 0.6107, 0.574], ["O", 0.6944, 0.6681, 0.2745], ["O", 0.3882, 0.9993, 0.3685], ["Zr", 0.5616, 0.1185, 0.0124], ["Hf", 0.0946, 0.9524, 0.9907], ["O", 0.8247, 0.5163, 0.8647], ["O", 0.3677, 0.7267, 0.3598], ["O", 0.6219, 0.6745, 0.503], ["O", 0.7989, 0.3636, 0.5911], ["O", 0.6369, 0.4268, 0.4324], ["O", 0.5963, 0.3727, 0.7275], ["Hf", 0.0967, 0.6654, 0.8248], ["Zr", 0.9747, 0.3959, 0.8798], ["O", 0.7938, 0.8942, 0.5427], ["O", 0.1144, 0.5618, 0.2573], ["O", 0.4532, 0.2252, 0.909], ["O", 0.3123, 0.5351, 0.0822], ["O", 0.2689, 0.5945, 0.8418], ["O", 0.1594, 0.879, 0.3408], ["Zr", 0.5668, 0.0741, 0.3371], ["O", 0.8913, 0.8503, 0.3227], ["O", 0.5002, 0.0692, 0.1685], ["Zr", 0.7891, 0.3084, 0.4128], ["O", 0.0476, 0.7429, 0.6571], ["Zr", 0.8517, 0.6533, 0.9884], ["O", 0.0442, 0.5105, 0.7346], ["O", 0.16, 0.3663, 0.8981], ["O", 0.0265, 0.5715, 0.9673], ["O", 0.4716, 0.2256, 0.387], ["O", 0.0661, 0.3105, 0.2265], ["Zr", 0.6476, 0.5137, 0.2229], ["Zr", 0.9097, 0.8799, 0.7065], ["Zr", 0.6055, 0.8184, 0.8702], ["Zr", 0.3221, 0.7049, 0.0024], ["O", 0.5364, 0.9694, 0.9177], ["Hf", 0.4424, 0.5588, 0.773], ["O", 0.4747, 0.4985, 0.2733], ["O", 0.4572, 0.7145, 0.8805], ["O", 0.1403, 0.4436, 0.5459], ["O", 0.7382, 0.8977, 0.7666], ["O", 0.8945, 0.0717, 0.6836], ["Zr", 0.3283, 0.3804, 0.9663], ["O", 0.1538, 0.2145, 0.5514], ["Zr", 0.4572, 0.7515, 0.5293], ["O", 0.7378, 0.8027, 0.0118], ["O", 0.2802, 0.4232, 0.3639]]}, "structure_after_r2scan": {"lattice_angstrom": [[10.922, 0.269, -0.07], [0.269, 10.874, -0.449], [-0.07, -0.449, 11.251]], "sites_fractional": [["O", 0.1905, 0.7452, 0.1818], ["O", 0.6921, 0.5586, 0.0608], ["O", 0.7993, 0.3581, 0.2414], ["O", 0.7399, 0.1294, 0.2349], ["O", 0.3531, 0.2821, 0.0771], ["O", 0.5749, 0.8921, 0.4562], ["O", 0.4866, 0.5192, 0.9167], ["Zr", 0.6551, 0.9924, 0.6145], ["Zr", 0.9744, 0.4524, 0.2208], ["O", 0.0428, 0.694, 0.4423], ["Zr", 0.7216, 0.7898, 0.3863], ["O", 0.9425, 0.1734, 0.4054], ["O", 0.7262, 0.075, 0.4538], ["Zr", 0.0968, 0.2852, 0.4116], ["Zr", 0.2987, 0.5823, 0.2683], ["O", 0.6459, 0.1508, 0.7309], ["Zr", 0.6509, 0.4301, 0.9194], ["O", 0.4079, 0.7918, 0.1655], ["O", 0.9229, 0.0736, 0.0784], ["O", 0.9613, 0.4366, 0.4012], ["Zr", 0.8041, 0.2265, 0.0859], ["Zr", 0.2862, 0.8899, 0.2727], ["Zr", 0.806, 0.2314, 0.7138], ["O", 0.6943, 0.0808, 0.0198], ["O", 0.9428, 0.3558, 0.0594], ["O", 0.4922, 0.1012, 0.5808], ["Zr", 0.1862, 0.347, 0.696], ["O", 0.4694, 0.5303, 0.5665], ["O", 0.1668, 0.8097, 0.9488], ["O", 0.8027, 0.2825, 0.8938], ["Hf", 0.3194, 0.1104, 0.5138], ["O", 0.5228, 0.8818, 0.6784], ["O", 0.587, 0.6543, 0.7295], ["O", 0.3713, 0.2941, 0.5514], ["Zr", 0.922, 0.0007, 0.4595], ["O", 0.0385, 0.9447, 0.5948], ["Hf", 0.4795, 0.2505, 0.7096], ["O", 0.9193, 0.7561, 0.8531], ["O", 0.6586, 0.8982, 0.2428], ["Hf", 0.454, 0.3967, 0.4294], ["O", 0.1596, 0.1282, 0.9977], ["O", 0.2406, 0.1706, 0.3536], ["O", 0.0133, 0.2464, 0.7543], ["Zr", 0.0024, 0.5593, 0.5527], ["Zr", 0.7856, 0.9497, 0.125], ["Zr", 0.0257, 0.7443, 0.2546], ["Hf", 0.1286, 0.0779, 0.713], ["O", 0.3189, 0.7136, 0.6453], ["O", 0.2872, 0.1763, 0.733], ["O", 0.631, 0.3271, 0.0727], ["Zr", 0.1749, 0.8033, 0.5375], ["O", 0.3542, 0.4119, 0.7509], ["Zr", 0.6759, 0.519, 0.598], ["Zr", 0.2367, 0.1793, 0.1578], ["O", 0.9477, 0.8374, 0.0953], ["O", 0.0307, 0.9814, 0.8258], ["O", 0.259, 0.966, 0.6022], ["O", 0.9097, 0.6224, 0.1663], ["O", 0.1906, 0.9914, 0.1597], ["O", 0.8376, 0.5925, 0.6085], ["O", 0.7313, 0.6299, 0.2966], ["O", 0.3928, 0.9955, 0.3812], ["Zr", 0.5162, 0.151, 0.0238], ["Hf", 0.0727, 0.9745, 0.0108], ["O", 0.8112, 0.5146, 0.8698], ["O", 0.3231, 0.7404, 0.4074], ["O", 0.6345, 0.6756, 0.5005], ["O", 0.7941, 0.329, 0.572], ["O", 0.6525, 0.4318, 0.4237], ["O", 0.6165, 0.3893, 0.7253], ["Hf", 0.0901, 0.665, 0.8379], ["Zr", 0.9769, 0.3987, 0.8932], ["O", 0.8136, 0.8607, 0.541], ["O", 0.1137, 0.5598, 0.2573], ["O", 0.4845, 0.2751, 0.8904], ["O", 0.3176, 0.5473, 0.0897], ["O", 0.2624, 0.5952, 0.8709], ["O", 0.122, 0.8972, 0.3774], ["Zr", 0.5619, 0.046, 0.3253], ["O", 0.88, 0.877, 0.3189], ["O", 0.451, 0.089, 0.1769], ["Zr", 0.753, 0.2593, 0.3946], ["O", 0.0642, 0.7267, 0.6672], ["Zr", 0.8409, 0.6652, 0.999], ["O", 0.0502, 0.4986, 0.736], ["O", 0.1683, 0.3674, 0.8904], ["O", 0.0186, 0.5741, 0.9661], ["O", 0.556, 0.2345, 0.3746], ["O", 0.0966, 0.2978, 0.2268], ["Zr", 0.6514, 0.4913, 0.221], ["Zr", 0.9079, 0.8709, 0.7174], ["Zr", 0.5801, 0.8525, 0.8551], ["Zr", 0.3191, 0.7214, 0.0202], ["O", 0.4881, 0.004, 0.916], ["Hf", 0.4174, 0.5946, 0.7562], ["O", 0.4817, 0.5152, 0.2835], ["O", 0.4328, 0.754, 0.8874], ["O", 0.1419, 0.4215, 0.5417], ["O", 0.7349, 0.91, 0.7664], ["O", 0.8559, 0.0643, 0.6461], ["Zr", 0.3363, 0.4102, 0.9504], ["O", 0.1375, 0.185, 0.5647], ["Zr", 0.4758, 0.7536, 0.5487], ["O", 0.7133, 0.8168, 0.9966], ["O", 0.2908, 0.4295, 0.3557]]}, "notes_on_the_results": {"known_limit": "Against 12 measured cases on GaN and SiC, ten of this method's conduction edges were within about 0.8 eV, as often high as low. MgO's was about 3 eV too low, and that of an oxide of Al and Ti 1.5 eV too high. So a change in the barrier for electrons between insulators was no better than predicting none. "}, "run_times": ["r²SCAN and HSE06 on the channel's crystal in our DFT code (4 atoms): 11 s on 16 vCPUs (Intel Xeon).", "melt, quench and vibrations of the glass with PET-MAD, 6 runs (105 atoms): 776 to 2,480 s each on 4 vCPUs (AMD EPYC, Intel Xeon).", "r²SCAN relaxation of the glass in our DFT code, 6 runs (105 atoms): 126 to 591 s each on 16 vCPUs (AMD EPYC, Intel Xeon).", "levels of the glass in our DFT code, once with HSE06 and twice with dielectric-dependent PBE0, 6 runs (105 atoms): 230 to 538 s each on 16 vCPUs (AMD EPYC, Intel Xeon).", "melt and quench of the insulator on the channel with PET-MAD, 10 runs (282 atoms): 993 to 2,951 s each on 16 vCPUs (AMD EPYC).", "r²SCAN relaxation of the stack in our DFT code, 10 runs (372 atoms): 330 to 698 s each on 16 vCPUs (AMD EPYC, Intel Xeon)."]}